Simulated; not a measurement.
{"formula": "Ca3AlGe2", "space_group": "Pnma", "property": "relaxed structure and formation energy", "method": {"name": "r²SCAN", "program": "dft", "known_error": "On alloys and other crystals with few anions or none in our tests, it missed measured formation enthalpies by 0.05 eV per atom and volumes by 1.5% on average. Its competing phases and elements may have used any of our builds. Put on one zero, their energies agreed within 0.13 meV per atom in nine of ten, but about one magnetic run in fifty ended in another state."}, "notes": ["A learned potential took the relaxation's first steps, and DFT finished it. No distortion of lower symmetry was looked for, except any that an order of spins or orbitals brings, so the crystal may be unstable against one.", "The states at the Fermi level are averaged over about 0.1 eV.", "A label such as Ca1 counts that element's sites, in the structure's order.", "The formation energy is relative to fcc Ca, fcc Al and diamond Ge.", "Our list of phases has no other structure of this formula, so none was compared."], "structure": {"cell": {"a": 11.791, "b": 4.305, "c": 12.28}, "sites": [["Ca", "4c", 0.0676, 0.25, 0.1124], ["Ca", "4c", 0.1917, 0.25, 0.8056], ["Ca", "4c", 0.3699, 0.25, 0.0576], ["Al", "4c", 0.1374, 0.25, 0.36], ["Ge", "4c", 0.3078, 0.25, 0.4847], ["Ge", "4c", 0.4699, 0.25, 0.8187]], "relaxed_in": "r²SCAN", "before_relaxation": {"source": "a calculated one from the Alexandria database", "space_group": "Pnma", "cell": {"a": 11.88, "b": 4.318, "c": 12.275}, "sites": [["Ca", "4c", 0.0666, 0.25, 0.114], ["Ca", "4c", 0.1931, 0.25, 0.8042], ["Ca", "4c", 0.3716, 0.25, 0.0583], ["Al", "4c", 0.1376, 0.25, 0.36], ["Ge", "4c", 0.3069, 0.25, 0.4879], ["Ge", "4c", 0.4712, 0.25, 0.8184]]}}, "values": {"formation_energy_eV_per_atom": -0.624, "energy_above_hull_meV_per_atom": 38, "cohesive_energy_eV_per_atom": 3.56, "band_gap_eV": 0.0, "states_at_fermi_level_per_eV_per_atom": 0.13, "unenhanced_sommerfeld_coefficient_mJ_per_K2_per_mol_of_atoms": 0.31, "density_g_per_cm3": 3.12, "volume_Å3_per_atom": 25.97, "magnetic_order": "antiferromagnetic", "kind_of_order_is_decided_in_this_method": true, "net_moment_μB_per_formula_unit": 0.0, "dimensions_of_bonding": 3, "is_polar": false, "nearest_neighbours_Å": {"Al–Ge": 2.53, "Ca–Al": 3.02, "Ca–Ge": 3.03}, "neighbours": {"Ca1": "5 Ge (2 at 3.04, 1 at 3.29 and 2 at 3.35 Å), 1 Al at 3.15 Å and 5 Ca (1 at 3.63, 2 at 3.85 and 2 at 3.87 Å)", "Ca2": "2 Al at 3.02 Å, 4 Ge (1 at 3.03, 2 at 3.08 and 1 at 3.28 Å) and 5 Ca (1 at 3.74, 2 at 3.80 and 2 at 3.87 Å)", "Ca3": "5 Ge (2 at 3.13, 1 at 3.16 and 2 at 3.24 Å), 3 Al (2 at 3.24 and 1 at 3.31 Å) and 4 Ca (1 at 3.63, 1 at 3.74 and 2 at 3.80 Å)", "Al": "3 Ge (1 at 2.53 and 2 at 2.55 Å) and 6 Ca at 3.02 to 3.31 Å", "Ge1": "1 Al at 2.53 Å and 7 Ca at 3.04 to 3.29 Å", "Ge2": "2 Al at 2.55 Å (115° apart) and 7 Ca at 3.03 to 3.35 Å"}, "lowest_mixture_of_other_formulas": [{"formula": "Ca3Al2Ge2", "space_group": "Immm", "share_of_atoms": 0.583, "formation_energy_eV_per_atom": -0.608, "structure_is_from": "the Materials Project"}, {"formula": "Ca2Ge", "space_group": "Pnma", "share_of_atoms": 0.25, "formation_energy_eV_per_atom": -0.723, "structure_is_from": "the Materials Project"}, {"formula": "CaGe", "space_group": "Cmcm", "share_of_atoms": 0.167, "formation_energy_eV_per_atom": -0.757, "structure_is_from": "the Materials Project"}], "energy_above_that_mixture_meV_per_atom": 38}, "notes_on_the_results": {"notes": ["The hull is built from a list of measured and predicted phases of these elements, in the same method. Most of those were relaxed by a learned potential and then loosely by DFT, which in a few left the potential's cell as it was. Unlike the crystal, the competing phases and elements weren't searched for opposed orders of spins that no one atom holds, which could lower some of them.", "The relaxed crystal is itself among the listed phases, one from Alexandria.", "Each spin is spread over several atoms or lies between them. The spin density's absolute value adds up to 0.62 μB per formula unit, and the moments within atomic spheres, without their signs, to 0.09. The state that counts as parallel spins has a net moment of 0.41 μB per formula unit. DFT often gives a metal weak moments that the real one lacks, so this one's may not be real.", "Another opposed order of its spins, which wasn't relaxed, may lie as low, and would have somewhat different moments and bands."]}, "run_times": {"relaxation_and_ground_state": ["The learned potential PET-MAD, first guess at the structure, which DFT may not use (24 atoms): 11 s on 4 vCPUs (Intel Xeon).", "r²SCAN single point, 3 runs (spin-polarised): from 16 s (24 atoms, 20 k-points) to 53 s (48 atoms, 24 k-points, light settings) on 16 vCPUs, summing to 93 s.", "r²SCAN single point, 12 runs (24 atoms): from 25 s (48 k-points, light settings) to 3.6 min (48 k-points, spin-polarised, light settings) on 4 vCPUs, summing to 22 min.", "r²SCAN single point (24 atoms, 144 k-points): 3 s on one H100 GPU.", "r²SCAN relaxation, 2 runs (24 atoms, 84 k-points, 6 steps): 31 s and 66 s (spin-polarised) on 16 vCPUs (AMD EPYC).", "r²SCAN single point, 27 runs (spin-polarised): from 37 s (24 atoms, 48 k-points, light settings) to 18 min (48 atoms, 80 k-points) on 16 vCPUs (Intel Xeon), summing to 92 min.", "r²SCAN single point with band energies (48 atoms, 80 k-points, bands at 92 k-points, spin-polarised): 12 min on 16 vCPUs (Intel Xeon).", "Together these used 30 vCPU-hours and 3 s of an H100."]}}